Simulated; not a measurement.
{"formula": "Li2GeO3", "space_group": "C2/m", "property": "refractive index and optical absorption", "method": {"name": "r²SCAN by independent particles, moved to HSE06's gap, without excitons, local fields, phonons or spin–orbit coupling", "program": "dft", "known_error": "In our tests on 54 crystals with direct gaps over 1.2 eV, it missed the refractive index measured below the gap by 3% on average, while Abbe numbers were about a quarter too high, and absorption near the edge was often only half the measured."}, "notes": ["The onsets share the error of HSE06's gap. In our tests on 19 crystals other than halides to which it gave over 6 eV, HSE06 missed the measured gap, mostly an edge of absorption, by 0.65 eV on average, and was usually too narrow.", "The remaining notes are on the crystal's structure and ground state.", "The gap in r²SCAN is typically 20 to 30% too narrow, by our tests."], "structure": {"cell": {"a": 4.943, "b": 8.543, "c": 5.043, "beta": 109.38}, "sites": [["Li", "2a", 0, 0, 0], ["Li", "2d", 0, 0.5, 0.5], ["Li", "4g", 0, 0.3397, 0], ["Ge", "4h", 0, 0.1674, 0.5], ["O", "4i", 0.2142, 0, 0.7246], ["O", "8j", 0.2442, 0.1802, 0.278]], "relaxed_in": "r²SCAN", "starting_structure": "a calculated one from the Open Quantum Materials Database"}, "values": {"refractive_index_at_long_wavelengths": 1.78, "electronic_permittivity": 3.16, "refractive_index_at_589_nm": 1.8, "refractive_index_at_589_nm_by_polarisation": {"perpendicular to the ab plane": 1.77, "along b": 1.81, "along a": 1.81}, "birefringence_at_long_wavelengths": 0.036, "birefringence_at_589_nm": 0.038, "abbe_number": 64, "onset_of_direct_absorption_at_1_per_μm_eV": 6.64, "onset_above_band_gap_eV": 0.22, "onset_of_direct_absorption_at_10_per_μm_eV": 7.01, "direct_absorption_at_589_nm_per_μm": 0, "efficiency_of_an_ideal_solar_cell_0.5_μm_thick_by_direct_absorption_percent": 0.0}, "measured": ["Measured on Li2GeO3 (Cmc21): refractive index 1.7 (at 589 nm).", "Measured on Li2GeO3 (orthorhombic, Cmc21): refractive index 1.73 (at 589 nm).", "Measured on Li2GeO3 (orthorhombic, Cmc21): refractive index 1.73 (at 589 nm, single value)."], "ground_state": {"method": "r²SCAN", "program": "dft", "energy_above_hull_meV_per_atom": 0, "magnetic_order": "none"}, "notes_on_the_results": {"notes": ["Every transition is moved up by 1.12 eV, which makes the least direct gap 6.62 eV, as in HSE06. The band gap in HSE06 is 6.42 eV, and without phonons nothing is absorbed between the two.", "The transition across r²SCAN's least direct gap, at Γ, is allowed: its Kane energy 2|p|²/m is 1.93 eV, as a mean over polarisations. Another strong transition lies only 0.14 eV higher, and isn't counted.", "Some polarisation reaches 1 per μm at 6.62 eV, and at 6.73 eV all of them do, a spread of 0.11 eV. The first polarisation lies at 30° from c and the last at 11° from a, 90° apart.", "Up to 14 eV, the mean ε₂, smoothed by 0.1 eV, has peaks of 2.1 at 8.4 eV and 4.9 at 11.8 eV."]}, "run_times": {"this_property": ["HSE06 single point with band energies (12 atoms, 63 k-points, bands at 8 k-points): 9 s on 16 vCPUs (Intel Xeon).", "r²SCAN single point with independent-particle optics (12 atoms, 180 k-points, 66 bands, k·p interpolation between the k-points): 37 s on 4 vCPUs (Intel Xeon).", "r²SCAN single point with independent-particle optics (12 atoms, 180 k-points, 1 k-point for the optics, 20 empty bands): 16 s on 4 vCPUs (Intel Xeon).", "Together these used 5.9 vCPU-minutes."]}}